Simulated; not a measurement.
{"formula": "Ca5Al2Si3O14", "space_group": "C2/c", "property": "orbital make-up of the electronic states", "method": {"name": "r²SCAN, with Löwdin's projections of the states", "program": "our DFT code", "known_error": "In our tests on 61 crystals, our DFT code and VASP agreed within 0.05 eV on a centre and 1 point on a share nine times in ten, but another choice of orbitals often changes a share by 10 to 60% of itself, and typically moves a centre by 0.1 eV, or by 0.3 for an early metal's d and 0.7 for a metal's p."}, "notes": ["Our DFT code projects the states on free atoms' orbitals, made orthogonal by Löwdin's method, and our own script averages over energy, so counts and shares are approximate.", "A shell's centre is the mean energy of the middle 80% of its filled states, over all its element's atoms, and its marks are the means around their 10% and 90% points. Its count includes its share of the bonds, so a formally empty shell has one too.", "What a shell has below the lowest energy that is counted, as in the 2s bands of N, O and F, is left out, so its count can be short.", "Energies are from the valence-band top, and states are counted down to −12 eV. A shell may have gaps between its marks, so its centre is a mean and needn't be a level. Weight in a distant band can pull a mark far out, and the centre too.", "The shares of the highest filled and the lowest empty state are means over any states that are degenerate with them. Those within 0.3 eV can differ, since a flatter band nearby can outweigh that state.", "The empty d shell of Ca is projected on for the shares, and not for the counts.", "The d shell of Ca is wide enough to take in part of the neighbours' states, so its weight in the filled states can be too high.", "The remaining notes are on the crystal's structure and ground state.", "The gap in r²SCAN is typically 20 to 30% too narrow, by our tests."], "caution": "Some of these results are doubtful; see the notes after them.", "values": {"filled_shells": {"Al 3p": {"electrons_per_atom": 0.7, "centre_eV": -5.09, "lower_mark_eV": -7.2, "upper_mark_eV": -2.5}, "Si 3p": {"electrons_per_atom": 0.9, "centre_eV": -4.85, "lower_mark_eV": -6.4, "upper_mark_eV": -2.8}, "O 2p": {"electrons_per_atom": 5.3, "centre_eV": -2.84, "lower_mark_eV": -6.0, "upper_mark_eV": -0.8}}, "shares_within_0.3_eV_of_the_valence_band_top_percent": {"O 2p": 95, "Ca 3d": 3, "the rest": 1}, "shares_within_0.3_eV_of_the_conduction_band_bottom_percent": {"Ca 3d": 33, "O 2p": 4, "Si 3p": 2, "Al 3p": 1, "the rest": 60}, "shares_of_the_highest_filled_state_percent": {"O 2p": 96, "Ca 3d": 1, "the rest": 2}, "shares_of_the_lowest_empty_state_percent": {"Ca 3d": 28, "O 2p": 2, "Si 3p": 2, "Al 3p": 1, "the rest": 68}}, "structure": {"cell": {"a": 9.044, "b": 5.173, "c": 21.584, "beta": 97.98}, "sites": [["Ca", "4e", 0, 0.1865, 0.25], ["Ca", "8f", 0.096, 0.2501, 0.5403], ["Ca", "8f", 0.2057, 0.2555, 0.861], ["Al", "8f", 0.0518, 0.245, 0.4018], ["Si", "4c", 0.25, 0.25, 0], ["Si", "8f", 0.1428, 0.2622, 0.684], ["O", "8f", 0.0371, 0.0357, 0.6477], ["O", "8f", 0.0626, 0.4652, 0.1605], ["O", "8f", 0.1035, 0.2243, 0.0487], ["O", "8f", 0.135, 0.4726, 0.9485], ["O", "8f", 0.1632, 0.2053, 0.7569], ["O", "8f", 0.1721, 0.0145, 0.4536], ["O", "8f", 0.2, 0.2547, 0.3453]], "relaxed_in": "r²SCAN", "starting_structure": "a calculated one from the Materials Cloud three-dimensional crystals database, as copied in the data set Massive Atomic Diversity"}, "ground_state": {"method": "r²SCAN", "program": "our DFT code", "energy_above_hull_meV_per_atom": 57, "magnetic_order": "none"}, "notes_on_the_results": {"notes": ["The rest of the states lies in shells that aren't named, such as most elements' outer s, or in no orbital, as between the atoms. At the conduction-band bottom it is so large that the named shells are a poor description. Most metals' empty p shells aren't projected on, so their neighbours' counts and shares take in part of that weight."]}, "run_times": {"this_property": ["Our DFT code, r²SCAN single point with density of states, 2 runs (48 atoms, 108 k-points, 507-point k-mesh for the density of states): 2.1 min each on 16 vCPUs (AMD EPYC).", "Of these, the runs added for the analysis of the shells (methods run: r²SCAN) used 34 vCPU-minutes.", "Of these, the runs added for the analysis of the band edges (methods run: r²SCAN) used 34 vCPU-minutes.", "A calculation may also rest on runs that weren't added for it."]}}